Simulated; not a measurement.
{"formula": "Cs3RbBr4", "space_group": "Cmmm", "property": "orbital make-up of the electronic states", "method": {"name": "r²SCAN+rVV10, with Löwdin's projections of the states", "program": "our DFT code", "known_error": "In our tests on 61 crystals, our DFT code and VASP agreed within 0.05 eV on a centre and 1 point on a share nine times in ten, but another choice of orbitals often changes a share by 10 to 60% of itself, and typically moves a centre by 0.1 eV, or by 0.3 for an early metal's d and 0.7 for a metal's p."}, "notes": ["Our DFT code projects the states on free atoms' orbitals, made orthogonal by Löwdin's method, and our own script averages over energy, so counts and shares are approximate.", "A shell's centre is the mean energy of the middle 80% of its filled states, over all its element's atoms, and its marks are the means around their 10% and 90% points. Its count includes its share of the bonds, so a formally empty shell has one too.", "Energies are from the valence-band top, and states are counted down to −17 eV. A shell may have gaps between its marks, so its centre is a mean and needn't be a level. Weight in a distant band can pull a mark far out, and the centre too.", "The shares of the highest filled and the lowest empty state are means over any states that are degenerate with them. Those within 0.3 eV can differ, since a flatter band nearby can outweigh that state.", "The empty d shell of Cs isn't projected on, so the other atoms' shares take in part of that weight.", "These states are calculated without spin–orbit coupling, which would split Br 4p, Cs 5p and Rb 4p.", "The remaining notes are on the crystal's structure and ground state.", "The gap of a halide in r²SCAN+rVV10 is typically 25 to 35% too narrow, by our tests."], "caution": "Some of these results are doubtful; see the notes after them.", "values": {"filled_shells": {"Cs 5p": {"electrons_per_atom": 6.0, "centre_eV": -6.24, "lower_mark_eV": -6.4, "upper_mark_eV": -6.1}, "Rb 4p": {"electrons_per_atom": 6.0, "centre_eV": -8.83, "lower_mark_eV": -8.9, "upper_mark_eV": -8.8}, "Br 4p": {"electrons_per_atom": 5.8, "centre_eV": -0.31, "lower_mark_eV": -0.6, "upper_mark_eV": -0.1}}, "shares_within_0.3_eV_of_the_valence_band_top_percent": {"Br 4p": 96, "the rest": 4}, "shares_within_0.3_eV_of_the_conduction_band_bottom_percent": {"Br 4p": 2, "the rest": 98}, "shares_of_the_highest_filled_state_percent": {"Br 4p": 97, "the rest": 3}, "shares_of_the_lowest_empty_state_percent": {"the rest": 100}}, "structure": {"cell": {"a": 10.101, "b": 14.266, "c": 5.037}, "sites": [["Cs", "2a", 0, 0, 0], ["Cs", "4f", 0.25, 0.25, 0.5], ["Rb", "2b", 0.5, 0, 0], ["Br", "4h", 0.2604, 0, 0.5], ["Br", "4i", 0, 0.2555, 0]], "relaxed_in": "r²SCAN+rVV10", "starting_structure": "a calculated one from the Alexandria database"}, "ground_state": {"method": "r²SCAN+rVV10", "program": "our DFT code", "energy_above_hull_meV_per_atom": 37, "magnetic_order": "none"}, "notes_on_the_results": {"notes": ["The highest energy at which Cs 5p holds most of the states is −6.01 eV, and the next band begins 5.15 eV above that. The highest energy at which Rb 4p holds most of the states is −8.76 eV, and the next band begins 2.25 eV above that.", "The rest of the states lies in shells that aren't named, such as most elements' outer s, or in no orbital, as between the atoms. At the conduction-band bottom it is so large that the named shells are a poor description. Most metals' empty p shells aren't projected on, so their neighbours' counts and shares take in part of that weight."]}, "run_times": {"this_property": ["Our DFT code, r²SCAN+rVV10 single point with density of states (8 atoms, 45 k-points, 539-point k-mesh for the density of states): 13 s on 16 vCPUs (AMD EPYC)."]}}